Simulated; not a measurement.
{"title": "Diffusion of W through IrSi, by Ir vacancies", "series": ["Guests in IrSi, on the Ir site", "W in silicides, on a metal's site"], "method": "Plane-wave PAW DFT in our DFT code, in a neutral periodic cell of the ideal crystal, of fixed size, at 0 K, with no zero-point energy or spin–orbit coupling. The learned potential PET-OMat-S 1.0 proposed starting structures, and gives none of the values. r²SCAN relaxed them with quicker settings: a 2×2×2 k-mesh, a smearing of 0.2 eV, coarser grids, larger cores for a host's late metals, and plane waves that fade out around 390 eV. r²SCAN's energies are single points at those structures, on a 6×6×5 mesh (interpolated from a coarser one) with that cutoff at 570 eV and a search for lower electronic and magnetic states, and are extrapolated from a smearing of 0.1 eV to none. PBEsol, RPBE and optB86b-vdW gave single points on the coarse mesh, with spin only where r²SCAN has moments and with those structures stretched to each one's own lattice, and take r²SCAN's correction for the mesh.", "search": "The potential found 26 forms and tried 128 paths between them. r²SCAN then made 28 relaxations, screened the saddles that could matter by single points, and made 29 climbing-image elastic bands, from bent starts. No saddle's vibrations were calculated. The search allows one vacancy, within 5.1 Å of the guest, and at most one host atom on a wrong site, so it leaves out clusters of vacancies. This is diffusion through the perfect lattice, while in a real film grain boundaries are often much faster.", "definitions": "The migration barrier is the highest saddle of the lowest path found on which the guest can travel without end, over the defect's lowest form. The pair has to travel as a whole, so the vacancy must also get round the guest, or leave it and come back. A binding energy is positive where the two attract. The activation energies are the highest saddle over the lone guest on its site, with and without the cost of making the vacancy, and hold at low temperature while few guests are paired. But where a vacancy costs less than the binding energy, most guests on these sites are paired in equilibrium, so the one with equilibrium vacancies counts from the pair, and equals the migration barrier. Clusters aren't allowed for. A guest that prefers another sort of site has to pay that difference too. A removed host atom goes to a reservoir at either of two limits. Each is where the host meets that pure element (face-centred cubic Ir; diamond-cubic Si) or, if that comes first, where the other element's vacancies cost nothing. Each method has its own limits, which are named as in r²SCAN. These are outer bounds, which ignore antisites, the host's other compounds and any that the guest would form. A relaxation volume is by how much the defect would swell the crystal at a fixed shape (which the bulk modulus also assumes), and directions are on the conventional cell's three axes.", "known_errors": "Against measurements, the main method's activation energies with equilibrium vacancies, taken at a pure element's chemical potential or midway between the two and not at these records' narrower limits, were 51% off on average (2.25 eV, and at worst 101% too high, for Mo in MoSi₂) for 10 cases in TiC, ZrC, NbC, NiAl, MoSi₂, TiSi₂, CoSi₂ and TiN, and 9 were too high. That misses our mark for the values. The other functionals erred alike. The cell's size and the search's limits explain a part. The rest, which wasn't tested, is probably that real samples are off stoichiometry, and diffuse by clusters of defects or along boundaries. So diffusion in a real film may be many decades faster. The barrier wasn't checked apart from the other terms. In tests, a final mesh 1.6 times as dense moved 9 barriers by 0.01 eV on average (0.4% of their size, and 0.03 eV at most), and 21 vacancies' formation energies by 0.03 eV on average (1.4% of their size, and 0.13 eV at most). Cells of twice the size moved 14 barriers by 0.09 eV on average (3.0% of their size, and 0.39 eV at most), and 12 vacancies' formation energies by 0.07 eV on average (2.3% of their size, and 0.29 eV at most). VASP in our DFT code's place moved 7 barriers by 0.01 eV on average (0.3% of their size, and 0.02 eV at most), and 4 vacancies' formation energies by 0.01 eV on average (0.3% of their size, and 0.02 eV at most). The search can miss a lower path or form. Of 53 routes that a test searched again, twice as hard and with other potentials, 4 ended with a saddle or a resting form over 0.1 eV lower, and 2 with one that much higher, by up to 23% of the barrier. Binding energies are less sure in proportion. The denser mesh moved 7 of them by 0.03 eV on average (9% of their size, and 0.06 eV at most), and the larger cells moved 10 by 0.04 eV (10%, and 0.14 eV at most).", "doubts": ["Some of these results are doubtful; see the notes after them."], "host": {"name": "IrSi", "structure": "MnP type", "space_group": "Pnma (62)", "r²SCAN lattice constants, Å": [5.54, 3.259, 6.265], "r²SCAN bulk modulus, GPa": 242, "supercell": "96 sites, at least 11.61 Å from their images", "formation energy, eV per atom": {"r²SCAN": -0.73, "PBEsol": -0.73, "RPBE": -0.66, "optB86b-vdW": -0.65}, "r²SCAN mean Bader charges, e": {"Ir": -1.32, "Si": 1.32}, "r²SCAN chemical potentials, in eV from the pure elements'": {"Ir-rich": {"Ir": 0.0, "Si": -1.46}, "Si-rich": {"Ir": -1.46, "Si": 0.0}}}, "values": {"migration barrier, eV": {"r²SCAN": 3.05, "PBEsol": 3.36, "RPBE": 2.99, "optB86b-vdW": 3.12}, "vacancy's formation energy, eV": {"against pure Ir": {"r²SCAN": 1.83, "PBEsol": 1.8, "RPBE": 1.65, "optB86b-vdW": 1.65}, "Ir-rich": {"r²SCAN": 1.83, "PBEsol": 1.8, "RPBE": 1.65, "optB86b-vdW": 1.65}, "Si-rich": {"r²SCAN": 0.37, "PBEsol": 0.34, "RPBE": 0.32, "optB86b-vdW": 0.36}}, "activation energy with equilibrium vacancies, eV": {"Ir-rich": {"r²SCAN": 4.78, "PBEsol": 5.02, "RPBE": 4.54, "optB86b-vdW": 4.68}, "Si-rich": {"r²SCAN": 3.32, "PBEsol": 3.57, "RPBE": 3.22, "optB86b-vdW": 3.38}}, "binding energy of the lowest pair, eV": {"r²SCAN": 0.1, "PBEsol": 0.14, "RPBE": 0.09, "optB86b-vdW": 0.1}, "activation energy at a fixed concentration of vacancies, eV": {"r²SCAN": 2.95, "PBEsol": 3.23, "RPBE": 2.9, "optB86b-vdW": 3.02}, "r²SCAN binding energy of a pair 4.48 Å apart, partly with the quicker settings, eV": 0.01, "the path's highest hop that moves the guest": {"in which": "the guest moves 4.13 Å", "its top over the lowest pair, eV": {"r²SCAN": 3.05, "PBEsol": 3.36, "RPBE": 2.99, "optB86b-vdW": 3.12}}, "directions": "That barrier is for travel along [0 1 0] or any equivalent. A vacancy that goes further than 5.1 Å from the guest wasn't tried, and might open more directions at that barrier.", "migration barrier within the (1 0 0) plane or any equivalent (an upper bound), eV": {"r²SCAN": 3.27, "PBEsol": 3.36, "RPBE": 2.99, "optB86b-vdW": 3.12}, "migration barrier in all three dimensions (an upper bound), eV": {"r²SCAN": 3.45, "PBEsol": 3.51, "RPBE": 3.2, "optB86b-vdW": 3.24}, "agreement": "r²SCAN, PBEsol, RPBE and optB86b-vdW put the migration barrier from 2.99 to 3.36 eV, a spread of 12% of r²SCAN's value."}, "rates": {"about": "Each is log₁₀ of a rate in s⁻¹, as ν exp(−E/kT) with that functional's energy. ν is 2.2 THz, the frequency in a sine-shaped well of the limiting hop's r²SCAN height, length and mass. That leaves out the entropy and the number of equivalent hops, which can add two or more decades, and an error of 0.1 eV is 0.75 decades at 400 °C.", "one pair's passages over the highest saddle": {"100 °C": {"r²SCAN": -28.9, "PBEsol": -33.1, "RPBE": -28.0, "optB86b-vdW": -29.8}, "400 °C": {"r²SCAN": -10.5, "PBEsol": -12.8, "RPBE": -10.0, "optB86b-vdW": -11.0}, "800 °C": {"r²SCAN": -2.0, "PBEsol": -3.5, "RPBE": -1.7, "optB86b-vdW": -2.3}}}, "the lowest form, in r²SCAN": {"form": "The guest is on a site of Ir, 0.08 Å from its centre. Empty site: Ir (4.1 Å from the guest).", "guest's nearest atoms' distances, Å": {"Si": [2.48, 2.52, 2.58, 2.62, 2.62, 2.62], "Ir": [2.69, 2.85, 2.87, 2.91, 3.1, 3.2]}, "guest's Bader charge, e": 0.71, "guest's Bader volume, Å³": 14.7, "guest's moment, μB": 0.33, "relaxation volume, Å³": -2.1, "atoms around the guest (x y z from it, Å)": "Si -1.15 1.56 1.54; Si -1.09 -1.65 1.56; Si 0.90 0.03 2.41; Si -1.96 -0.03 -1.73; Si 1.82 1.71 -0.80; Si 1.76 -1.75 -0.86; Ir 2.62 -0.07 0.59; Ir -0.07 1.49 -2.43; Ir -2.81 -0.02 0.58; Ir -0.07 -1.53 -2.48; Ir -0.03 3.10 0.13; Ir -0.04 -3.20 0.05"}, "the highest saddle, in r²SCAN": {"on a hop in which": "the guest moves 4.13 Å", "guest's nearest atoms' distances, Å": {"Si": [2.32, 2.33, 2.55, 2.85, 2.97], "Ir": [2.75, 2.97]}, "guest's Bader charge, e": 0.38, "guest's Bader volume, Å³": 18.0, "guest's moment, μB": 1.08, "relaxation volume, Å³": 6.3, "guest's moment in the other methods, μB": {"PBEsol": 0.22, "RPBE": 0.68, "optB86b-vdW": 0.0}, "atoms around the guest (x y z from it, Å)": "Si -1.90 1.24 -0.46; Si 1.61 -0.75 1.50; Si -1.05 -2.32 -0.05; Ir 2.56 -0.53 -0.87; Si 0.78 2.63 0.78; Si 1.57 1.01 -2.31; Ir -0.18 2.58 -1.46; Ir -2.78 -0.80 -0.88; Ir -0.07 -2.19 2.20; Ir 2.54 1.25 1.64; Ir -2.79 0.85 1.69"}, "path": {"about": "Energies here are r²SCAN's with the quicker settings, over form A, which is the lowest with the final ones. These hops can be repeated without end, and each round advances the guest by 1.63 Å along [0 1 0] on average.", "forms": {"A": {"energy, eV": 0.0, "form": "The guest is on a site of Ir, 0.08 Å from its centre. Empty site: Ir (4.1 Å from the guest)."}, "B": {"energy, eV": 0.08, "form": "The guest is on a site of Ir, 0.12 Å from its centre. Empty site: Ir (4.5 Å from the guest)."}, "C": {"energy, eV": 0.47, "form": "The guest is on a site of Ir, 0.23 Å from its centre. Empty site: Ir (2.7 Å from the guest)."}}, "hops": [{"from": "A", "to": "B", "in which": "an atom of Ir moves 2.67 Å", "top, eV": 2.96}, {"from": "B", "to": "C", "in which": "an atom of Ir moves 2.96 Å", "top, eV": 2.78}, {"from": "C", "to": "B", "in which": "an atom of Ir moves 2.96 Å", "top, eV": 2.78}, {"from": "B", "to": "A", "in which": "an atom of Ir moves 2.67 Å", "top, eV": 2.96}, {"from": "A", "to": "A", "in which": "the guest moves 4.13 Å", "top, eV": 3.12}]}, "notes_on_the_results": {"doubts": ["The search stopped with hops still untried that might give a lower path."]}, "run_times": ["r²SCAN relaxation of the perfect supercell, in our DFT code (96 atoms): 40 s on 16 vCPUs (AMD EPYC).", "r²SCAN single points at the full cutoff, on the fine mesh with a search for lower electronic states, and on the coarse mesh, in our DFT code, 11 runs (95 to 96 atoms): 27 to 45 s each on one H100.", "single points in PBEsol, RPBE, optB86b-vdW, in our DFT code, 4 runs (95 to 96 atoms): 10 to 123 s each on one H100.", "relaxations of a reference crystal or molecule in each functional, in our DFT code, 8 runs (1 to 8 atoms): 8 to 105 s each on 8 vCPUs (AMD EPYC).", "a search for forms and paths with the learned potential PET-OMat-S 1.0, which only proposes structures (95 atoms): 1,202 s on 8 vCPUs (AMD EPYC).", "a stretch of the search for the lowest path, which is many r²SCAN relaxations and elastic bands, in our DFT code (95 atoms): 1,492 s on one H100.", "a search for single sites' forms with the learned potential PET-OMat-S 1.0, which only proposes structures, 2 runs (95 to 96 atoms): 73 to 237 s each on 4 vCPUs (AMD EPYC, Intel Xeon).", "r²SCAN relaxations of one site, in our DFT code, 2 runs (95 to 96 atoms): 61 to 161 s each on 8 vCPUs (AMD EPYC, AMD EPYC 9755)."]}